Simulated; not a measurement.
{"formula": "Cs3KAg2Sb2", "space_group": "Pm", "property": "band gap", "method": {"name": "HSE06, without phonons or spin–orbit coupling, but for the values that name the coupling", "program": "dft", "known_error": "In our tests on 80 compounds of Cu or Ag, HSE06 missed the measured gap by 0.35 eV on average, and was usually too narrow."}, "notes": ["The change that spin–orbit coupling makes to the gap is from HSE06 made self-consistent with it."], "structure": {"cell": {"a": 6.673, "b": 6.547, "c": 7.472, "beta": 106.61}, "sites": [["Cs", "1a", 0, 0, 0], ["Cs", "1a", 0.3646, 0, 0.6785], ["Cs", "1b", 0.0956, 0.5, 0.3457], ["K", "1b", 0.748, 0.5, 0.6652], ["Ag", "2c", 0.5452, 0.2436, 0.1811], ["Sb", "1a", 0.7916, 0, 0.4418], ["Sb", "1b", 0.3292, 0.5, 0.9144]], "relaxed_in": "r²SCAN+rVV10", "starting_structure": "a calculated one from the Open Quantum Materials Database"}, "values": {"band_gap_eV": 1.64, "gap_type": "direct", "valence_top_at": "Γ", "conduction_bottom_at": "Γ", "least_direct_gap_eV": 1.64, "band_gap_with_spin_orbit_eV": 1.62, "least_direct_gap_with_spin_orbit_eV": 1.62}, "ground_state": {"method": "r²SCAN+rVV10", "program": "dft", "energy_above_hull_meV_per_atom": 12, "band_gap_eV": 1.33, "band_gap_with_spin_orbit_eV": 1.32, "magnetic_order": "none"}, "run_times": {"this_property": ["HSE06 single point with band energies (8 atoms, 48 k-points, bands at 6 k-points): 43 s on 16 vCPUs (Intel Xeon).", "HSE06 single point (8 atoms, 18 k-points): 16 s on 16 vCPUs (Intel Xeon).", "HSE06+SOC single point (8 atoms, 18 k-points): 95 s on 16 vCPUs (Intel Xeon).", "Together these used 41 vCPU-minutes."]}}